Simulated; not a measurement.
{"reaction": "SiH3(NHEt) → SiH2 + EtNH2", "what": "Reductive elimination of H–NHEt from (ethylamino)silane, in the gas", "ligands": {"NHEt": "ethylamido"}, "about": "Each species is calculated as one uncharged molecule in vacuum, in its lowest form found, whatever its form in a real solid, liquid or vapour. Molecules are chosen to fill series, and some have never been made.", "series": ["Reductive elimination of H–X from SiH3X, in the gas"], "method": {"program": "The DFT code, in Gaussian basis sets, with all electrons and scalar relativity (X2C).", "structures": "Shapes, conformers and spins were searched with the learned potential OrbMol-v2. The lowest few of each spin were then relaxed in PBE0-D3(BJ), which also gave the harmonic vibrations. That used x2c-TZVPPall on C and H, and the energies' basis on other atoms.", "energies": "Single points on those structures, each with a search for lower electronic states, in x2c-TZVPPall (quadruple zeta from K on) with added diffuse functions, and with no counterpoise correction. Open shells are unrestricted, and so is a singlet where that lowers it. Each species has the spin that is lowest in ωB97M-V, which is the main method. ωB97M(2) is a double hybrid.", "CCSD(T)": "On restricted Hartree–Fock orbitals, in x2c-TZVPPall, plus MP2's change on going to x2c-QZVPPall with added diffuse functions. Hf to Hg instead have cc-pwCVTZ-PP and cc-pwCVQZ-PP, with core potentials. The valence is correlated, with any shells just under it, and the rest is frozen. It isn't extrapolated to a complete basis.", "thermal_terms": "An ideal gas at 1 bar, of rigid rotors with PBE0-D3(BJ)'s unscaled harmonic vibrations. The entropy of modes under about 100 cm⁻¹ is damped by Grimme's formula. Only one conformer counts, so entropies and free energies of floppy molecules are rough. All the methods share these terms, and the spin–orbit shift.", "charges_and_bond_orders": "Intrinsic charges and spin populations come from the DFT code's own form of intrinsic atomic orbitals, and bond orders are Wiberg–Mayer indices in similar orbitals.", "spin_orbit_coupling": "Only degenerate radicals' first-order lowering is counted, from their PBE0 orbitals, or for a free atom from the DFT code's built-in PBE atom."}, "check_against_measurements": "This reaction counts as unchecked, as the check had too few cases like it. On 16 measured enthalpies of reductive elimination (of H2, CH4, SiH4 or a halogen, mostly from groups 13 and 14), ωB97M-V is off by a mean of 11 kJ/mol (3.7%), and passes the marks that were set beforehand.", "check_of_the_search": "Of 139 random reactions that were searched again, with 2.5 times the effort and other random starts, 0 of 263 species and 2 of 32 saddles came out over 4 kJ/mol lower. The largest fall in a barrier was 41 kJ/mol (13%). The reaction enthalpies moved by a mean of 0.1 kJ/mol (0.04%). That leaves out 1 whose repeat hadn't ended.", "products_less_reactants": {"enthalpy_at_298_K_kJ_per_mol": {"ωB97M-V": 270.2, "PBE0-D3(BJ)": 281.6, "r²SCAN-D4": 291.4, "ωB97M(2)": 275.5, "CCSD(T)": 272.5}, "agreement": "The 5 values agree on its sign. They span 21 kJ/mol, or 8% of ωB97M-V's.", "its_parts_kJ_per_mol": {"ωB97M-V electronic energy": 274.1, "spin–orbit shift": 0.0, "PBE0-D3(BJ) zero-point energy": -7.9, "heating to 298 K": 4.1}, "PBE0-D3(BJ)_entropy_at_298_K_J_per_mol_K": 146, "ωB97M-V_Gibbs_energy_at_1_bar_kJ_per_mol": {"298 K": 227, "500 K": 196, "700 K": 166}, "D3(BJ)_dispersion's_part_of_PBE0's_value_kJ_per_mol": 6.9}, "barrier": {"path": "One step, in the reactant's spin, in which a hydrogen moves from the centre to the ligand, which leaves. No other mechanism was searched, and one may be faster.", "search": "It's the lowest found in 24 tries with the learned potential OrbMol-v2, refined in PBE0-D3(BJ). Only the potential's own saddle, which lies close by, was followed downhill to both sides.", "check_against_measurements": "This reaction counts as unchecked, as the check had too few cases like it. A check on 9 measured activation energies (of β-hydride elimination from alkyls of B, Al and Ga, and of the decay of SiH4, Si2H6 and GeH4) missed its marks, as only 5 gave a saddle in PBE0. With ωB97M-V added for such saddles, 9 of the same cases give one, and ωB97M-V is off by a mean of 10 kJ/mol (6.3%), and most on Si2H6, whose saddle lies under its products. Its changes between like molecules are 83% off, and too few are clear for a verdict.", "from_the_separate_reactants_to_the_saddle_without_tunnelling": {"enthalpy_at_298_K_kJ_per_mol": {"ωB97M-V": 287.2, "PBE0-D3(BJ)": 272.0, "r²SCAN-D4": 267.6, "ωB97M(2)": 291.7, "CCSD(T)": 288.3}, "agreement": "The 5 values agree on its sign. They span 24 kJ/mol, or 8% of ωB97M-V's.", "its_parts_kJ_per_mol": {"ωB97M-V electronic energy": 295.3, "spin–orbit shift": 0.0, "PBE0-D3(BJ) zero-point energy": -7.2, "heating to 298 K": -0.9}, "PBE0-D3(BJ)_entropy_at_298_K_J_per_mol_K": -6, "ωB97M-V_Gibbs_energy_at_1_bar_kJ_per_mol": {"298 K": 289, "500 K": 290, "700 K": 290}, "D3(BJ)_dispersion's_part_of_PBE0's_value_kJ_per_mol": -1.4}, "saddle_in_PBE0-D3(BJ)": {"imaginary_wavenumber_cm⁻¹": 1560, "breaking": [{"bond": "Si–H", "length_Å": 1.62, "order": 0.59}, {"bond": "Si–N", "length_Å": 1.867, "order": 0.86}], "forming": [{"bond": "N–H", "length_Å": 1.377, "order": 0.36}], "moving_hydrogen's_intrinsic_charge_e": 0.17, "centre's_intrinsic_charge_e": 0.28, "atoms_Å": "Si 0.000 0.000 0.000; H 0.787 -1.261 0.164; H 0.193 0.725 1.305; H -0.210 0.231 -1.589; C 3.344 0.971 -0.530; C 2.424 0.509 -1.642; N 1.021 0.798 -1.345; H 3.320 2.057 -0.423; H 4.375 0.671 -0.727; H 3.041 0.529 0.423; H 2.697 0.971 -2.595; H 2.510 -0.571 -1.776; H 0.770 1.766 -1.501"}}, "rates": {"method": "Transition-state theory for this one path, with no tunnelling or recrossing. It's capped where the step or its reverse would outrun the collisions of hard spheres 5 Å across. It's the forward rate alone, in the high-pressure limit, so a small molecule at a reactor's pressure can be far slower, and a surface far faster. The rates aren't checked against measurements, and an error of 10 kJ/mol changes one 8-fold at 300 °C. The methods share their entropies, whose error can be tenfold too, and isn't in the spread.", "200 °C": {"log10_of_the_rate_per_s": {"ωB97M-V": -19.0, "PBE0-D3(BJ)": -17.3, "r²SCAN-D4": -16.8, "ωB97M(2)": -19.5, "CCSD(T)": -19.1}, "spread_across_methods_in_powers_of_ten": 2.7, "in_ωB97M-V": {"set_by": "the saddle", "ΔH_kJ_per_mol": 287, "log10_of_the_prefactor_of_exp(−ΔH/RT)_per_s": 12.7}}, "300 °C": {"log10_of_the_rate_per_s": {"ωB97M-V": -13.3, "PBE0-D3(BJ)": -12.0, "r²SCAN-D4": -11.6, "ωB97M(2)": -13.7, "CCSD(T)": -13.4}, "spread_across_methods_in_powers_of_ten": 2.2, "in_ωB97M-V": {"set_by": "the saddle", "ΔH_kJ_per_mol": 286, "log10_of_the_prefactor_of_exp(−ΔH/RT)_per_s": 12.7}}, "400 °C": {"log10_of_the_rate_per_s": {"ωB97M-V": -9.4, "PBE0-D3(BJ)": -8.2, "r²SCAN-D4": -7.9, "ωB97M(2)": -9.7, "CCSD(T)": -9.5}, "spread_across_methods_in_powers_of_ten": 1.9, "in_ωB97M-V": {"set_by": "the saddle", "ΔH_kJ_per_mol": 286, "log10_of_the_prefactor_of_exp(−ΔH/RT)_per_s": 12.8}}}, "species": [{"species": "SiH3(NHEt)", "name": "(ethylamino)silane", "formula": "C2H9NSi", "spin": "singlet", "starts_relaxed": {"by the learned potential": 24, "by DFT, until clearly higher": 3}, "in_PBE0-D3(BJ)": {"bonds_to_the_centre": [{"ligand": "H", "count": 3, "distances_Å": {"Si–H": 1.487}, "bond_order": 0.93, "relaxed_force_constant_N_per_m": 278, "ligand's_intrinsic_charge_e": -0.14}, {"ligand": "NHEt", "count": 1, "distances_Å": {"Si–N": 1.715}, "bond_order": 0.91, "relaxed_force_constant_N_per_m": 406, "ligand's_intrinsic_charge_e": -0.35}], "angles_degrees": {"H–Si–H": [107, 108, 111], "H–Si–N": [107, 109, 115]}, "centre's_charge_e": {"intrinsic": 0.79, "Bader": 2.83}, "dipole_moment_D": 1.26, "highest_filled_level_eV": -6.79, "orbital_gap_eV": 6.56, "zero_point_energy_kJ_per_mol": 282.2, "entropy_at_298_K_J_per_mol_K": 333, "strongest_harmonic_infrared_bands_[cm⁻¹,km/mol]": [[966, 137], [984, 124], [1171, 98], [2161, 178], [2226, 122]], "atoms_Å": "Si 0.000 0.000 0.000; H 0.085 -1.297 -0.721; H -1.171 0.023 0.912; H -0.201 1.056 -1.039; C 3.747 -0.377 1.472; C 2.753 0.095 0.429; N 1.408 0.181 0.963; H 3.781 0.318 2.315; H 4.753 -0.438 1.052; H 3.466 -1.358 1.855; H 3.090 1.053 0.009; H 2.737 -0.614 -0.405; H 1.343 0.750 1.792"}}, {"species": "SiH2", "name": "silylene", "formula": "H2Si", "spin": "singlet", "spins_tried": ["singlet", "triplet"], "starts_relaxed": {"by the learned potential": 14, "by DFT, until clearly higher": 6}, "in_PBE0-D3(BJ)": {"bonds_to_the_centre": [{"ligand": "H", "count": 2, "distances_Å": {"Si–H": 1.525}, "bond_order": 0.98, "relaxed_force_constant_N_per_m": 239, "ligand's_intrinsic_charge_e": -0.12}], "angles_degrees": {"H–Si–H": [91]}, "centre's_charge_e": {"intrinsic": 0.23, "Bader": 1.36}, "dipole_moment_D": 0.16, "highest_filled_level_eV": -6.89, "orbital_gap_eV": 3.77, "zero_point_energy_kJ_per_mol": 30.5, "entropy_at_298_K_J_per_mol_K": 208, "strongest_harmonic_infrared_bands_[cm⁻¹,km/mol]": [[1009, 74], [2042, 479]], "atoms_Å": "Si 0.000 0.000 0.000; H -1.239 -0.856 0.246; H 0.580 -1.053 -0.939"}}, {"species": "EtNH2", "name": "ethylamine", "formula": "C2H7N", "smiles": "CCN", "spin": "singlet"}], "run_times": ["search over shapes, conformers and spins, with the learned potential OrbMol-v2, 3 runs (3 to 13 atoms): 11 to 27 s each on 4 vCPUs (AMD EPYC).", "PBE0-D3(BJ) relaxations and vibrations, in the DFT code, 3 runs (3 to 13 atoms): 23 to 34 s each on 4 vCPUs (AMD EPYC, Intel Xeon).", "single points in four functionals, with PBE0's charges and bond orders, in the DFT code, 4 runs (3 to 13 atoms): 11 to 54 s each on 4 vCPUs (AMD EPYC).", "CCSD(T) in a triple-zeta basis, and MP2 in a quadruple-zeta one, in the DFT code, 2 runs (13 atoms): 23 to 27 s each on 16 vCPUs (AMD EPYC).", "CCSD(T) in a triple-zeta basis, and MP2 in a quadruple-zeta one, in the DFT code (3 atoms): 5 s on 4 vCPUs (AMD EPYC).", "CCSD(T) in a triple-zeta basis, and MP2 in a quadruple-zeta one, in the DFT code (10 atoms): 14 s on 8 vCPUs (AMD EPYC).", "search for the saddle point, with the learned potential OrbMol-v2 (13 atoms): 146 s on 4 vCPUs (AMD EPYC).", "PBE0-D3(BJ) saddle search and vibrations, in the DFT code (13 atoms): 53 s on 4 vCPUs (AMD EPYC)."]}